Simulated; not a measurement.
{"formula": "Cu3VSe4", "space_group": "P-43m", "property": "point defect", "of": {"defect": "Mn on Cu's site"}, "method": {"name": "HSE06 supercell at one k-point, with the atoms held where r²SCAN left them after a search in PBEsol, and corrected for its size", "program": "VASP 6.6.1, with our DFT code for the band gap and the permittivities, and pydefect 0.10.1 for the correction", "known_error": "Twelve levels of V to Ni in five semiconductors, none an oxide or halide, lay 0.2 eV too near the valence band on average and up to 0.75."}, "notes": ["The remaining notes are on the crystal's structure and ground state.", "r²SCAN puts Cu's and Ag's filled d levels too high, so such a compound's gap is typically 0.6 to 1.1 eV too narrow, and can close."], "caution": "Some of these results are doubtful; see the notes after them.", "structure": {"cell": {"a": 5.582}, "sites": [["Cu", "3c", 0, 0.5, 0.5], ["V", "1b", 0.5, 0.5, 0.5], ["Se", "4e", 0.2573, 0.2573, 0.2573]], "relaxed_in": "r²SCAN", "starting_structure": "a calculated one from the Materials Project"}, "values": {"stable_charges": null, "transition_levels": null}, "ground_state": {"method": "r²SCAN", "program": "our DFT code", "energy_above_hull_meV_per_atom": 0, "magnetic_order": "none"}, "notes_on_the_results": {"notes": ["Charges from +4 to −2 were calculated, in a supercell of 48 atoms whose images lie 9.7 Å apart. There, at one mean-value k-point, away from Γ, VASP relaxed 34 defect structures with PBEsol, and then, with r²SCAN, the best at each charge that the defect held. A relaxation stops, often at its first step in the second functional, once it is predicted to gain under 4 meV more in the first or 8 meV in the second, and that gain is counted. One that runs out of steps may have up to 50 meV left. The size correction (after Kumagai and Oba) uses a static permittivity of 8.1.", "VASP then ran HSE06 on six of the defect's structures and on the perfect cell, with the atoms held. Those are the states that were stable in r²SCAN or might become so, with any other spin that lay lowest in PBEsol but that neither of the two could hold, and the hybrid hasn't tested any other charge. The valence-band top is the perfect cell's highest level, moved by r²SCAN's step from its k-point to the true top, and the gap of 1.7 eV is HSE06's by our DFT code.", "Its levels in HSE06 aren't settled, since not every run finished soundly.", "Counting from the valence-band top, the study from r²SCAN's energies, in the same gap, has (+1/0) at 0.54 eV; (0/−1) at 1.04 eV.", "These further numbers aren't settled. By HSE06's own states, at +4, +2, +1, 0 and −2, (+1/0) lies 0.34 eV above the valence-band top, and (0/−2) lies 0.86 eV above the valence-band top."]}, "run_times": {"this_property": ["Our DFT code, r²SCAN single point (8 atoms, 54 k-points): 7 s on 4 vCPUs (AMD EPYC).", "Our DFT code, HSE06 single point with band energies (8 atoms, 5×5×5 k-mesh, bands at 4 k-points): 63 s on 16 vCPUs (AMD EPYC).", "Our DFT code, r²SCAN single point with band energies (8 atoms, 108 k-points, bands at 4 k-points): 13 s on 4 vCPUs (Intel Xeon).", "Our DFT code, r²SCAN DFPT Γ-point phonons, permittivity and Born charges with their ground state (8 atoms, 128 k-points, further k-points of its own for the field's response): 59 s on 4 vCPUs (AMD EPYC 9R45).", "pydefect, finite-size charge corrections, 40 runs: 1 to 4 s each on 4 vCPUs, summing to 87 s.", "Its runs, timed or not, include those on the perfect crystal, and the semilocal search for the defect's structures."]}}